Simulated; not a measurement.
{"formula": "BiZnO3", "space_group": "R3", "property": "surface energy and band edges", "of": {"face": "(0 1 -1 2)", "terminations": ["O, with O at 0.20 Å and BiZn at 0.38 Å beneath it as cut", "2 O, with Bi at 0.25 Å beneath it as cut"]}, "method": {"name": "r²SCAN on a slab, with HSE06 for the band edges that are marked so", "program": "dft", "known_error": "We haven't tested such a face's values against measurement."}, "notes": ["The surface stress is rough: in our test on one face of a metal, it went from 0.8 to 1.9 N/m with the mesh and the thickness.", "The cut breaks 6.3 Bi–O (2.11 to 2.31 Å) and 6.3 Zn–O (2.02 to 2.13 Å) bonds per nm², for the two new faces together.", "The slab's two sides differ, so its energy and stress are their means, and any pair of numbers is in the order of the terminations.", "The slab is bare and stoichiometric. A learned potential (PET-OMat) chose its cut and starting positions, from which r²SCAN relaxed it, with its middle held. A reconstruction may have been missed.", "The remaining notes are on the crystal's structure and ground state.", "The gap of an oxide of Zn, Cd, In or tetravalent Sn in r²SCAN is often half the real one."], "caution": "Some of these results are doubtful; see the notes after them.", "values": {"mean_surface_energy_J_per_m2": 0.49, "ionisation_energy_eV": null, "electron_affinity_eV": null, "mean_tensile_surface_stress_averaged_over_directions_N_per_m": 1.4, "outer_atoms_move_out_from_slab_middle_A": [{"O": -0.21}, {"O": {"least": -0.21, "greatest": -0.11}}]}, "structure": {"cell": {"a": 5.568, "c": 14.167}, "sites": [["Bi", "3a", 0, 0, 0], ["Bi", "3a", 0, 0, 0.2759], ["Zn", "3a", 0, 0, 0.4895], ["Zn", "3a", 0, 0, 0.771], ["O", "9b", 0.0138, 0.3126, 0.8756], ["O", "9b", 0.0292, 0.6181, 0.0458]], "relaxed_in": "r²SCAN", "starting_structure": "a calculated one from the Alexandria database", "slab": {"atoms": 50, "thickness_A": 19.9, "surface_cell": {"a": 5.57, "b": 5.71, "gamma": 90.0}}}, "ground_state": {"method": "r²SCAN", "program": "dft", "energy_above_hull_meV_per_atom": 116, "magnetic_order": "none"}, "notes_on_the_results": {"notes": ["Once relaxed, the slab seems to have an electric field inside, which tilts its levels from one face to the other. So its levels are unreliable, and aren't given as values.", "The slab has no gap, because its faces have states of their own or charge passes between them. Moments or a larger reconstruction could open a gap and lower the energy.", "The surface stress isn't converged with thickness: a thinner slab gives 0.9 N/m.", "The values leave out spin–orbit coupling, which takes the crystal's gap from 0.82 to 0.81 eV, and can move both band edges.", "The remaining notes are on the crystal's structure and ground state.", "Another structure of this formula, one from the Materials Project in space group P2_1/c, lies 21 meV per atom below the crystal."]}, "run_times": {"this_property": ["The learned potential PET-OMat, first guess at the structure, which DFT may not use (10 atoms): 9 s on 4 vCPUs (Intel Xeon).", "The learned potential PET-OMat, screening and relaxations of candidate slabs, 5 runs (at most 128 atoms): from 1.8 min (1 face) to 7.0 min (15 faces) on 16 vCPUs, summing to 18 min.", "r²SCAN single point, 14 runs: from 14 s (30 atoms, 16 k-points, cell with vacuum) to 3.6 min (80 atoms, 60 k-points, cell with vacuum) on 16 vCPUs, summing to 22 min.", "r²SCAN single point (10 atoms, 240 k-points): 25 s on 4 vCPUs (AMD EPYC).", "r²SCAN single point, 6 runs: from 16 s (10 atoms, 288 k-points) to 7.2 min (10 atoms, 1,500 k-points) on 4 vCPUs, summing to 10 min.", "r²SCAN relaxation in a fixed cell (30 atoms, 16 k-points, cell with vacuum, 7 steps): 5 s on one H100 GPU.", "r²SCAN relaxation in a fixed cell, 2 runs (50 atoms, cell with vacuum): 47 s (16 k-points, 8 steps) and 2.2 min (49 k-points, 4 steps) on 16 vCPUs (AMD EPYC).", "HSE06 single point with band energies (10 atoms, 5×5×5 k-mesh, bands at 2 k-points): 28 s on 16 vCPUs (AMD EPYC).", "r²SCAN single point with band energies, 2 runs (10 atoms, bands at 1 k-point): 8 s (5×5×5 k-mesh) and 11 s (196 k-points) on 4 vCPUs (AMD EPYC).", "HSE06 single point (30 atoms, 16 k-points, cell with vacuum): 1.7 min on 16 vCPUs (AMD EPYC).", "Together these used 13 vCPU-hours and 5 s of an H100.", "These runs were for 5 cuts of its faces together."]}}